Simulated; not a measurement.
{"formula": "Zn3Al2Se6", "space_group": "R3", "property": "large polarons", "method": {"name": "r²SCAN, by Fröhlich's model and Feynman's solution of it, from the band masses, the Born charges and the vibrations at Γ", "program": "dft", "known_error": "In our tests on six simple semiconductors and halides, the electrons' coupling lay within 20% of the value that follows from measurements in five (listed by Devreese, arXiv:cond-mat/0004497) and was half of it in CuCl (whose measured phonon we took from memory), and holes, edges of d or f bands and compounds of Pb, Bi or Po weren't tested."}, "notes": ["Spin–orbit coupling is left out. Where an edge is made of the levels of Se, other than s levels, it can change that carrier's mass severalfold, and the other values change with the mass.", "Masses are in electron masses, at the polar phonons' energy from each band edge, and α is the Fröhlich coupling. The model leaves out short-range forces, which can trap a carrier whatever its α.", "Here k is in the reciprocal vectors of the cell that is given.", "The remaining notes are on the crystal's structure and ground state.", "The gap in r²SCAN is typically 20 to 30% too narrow, by our tests."], "caution": "Some of these results are doubtful; see the notes after them.", "structure": {"cell": {"a": 6.871, "c": 19.322}, "sites": [["Zn", "9b", 0.0058, 0.3153, 0], ["Al", "3a", 0, 0, 0.1646], ["Al", "3a", 0, 0, 0.501], ["Se", "3a", 0, 0, 0.29], ["Se", "3a", 0, 0, 0.6267], ["Se", "3a", 0, 0, 0.9476], ["Se", "9b", 0.0031, 0.3348, 0.1273]], "relaxed_in": "r²SCAN", "starting_structure": "a calculated one, made by putting other elements into a structure from the Materials Project or the Crystallography Open Database and relaxing it with the learned potential PET-OMat"}, "values": {"electron_frohlich_coupling": 0.525, "electron_polaron_binding_meV": 17, "electron_polaron_mass_m_e": 0.19, "hole_frohlich_coupling": 1.53, "hole_polaron_binding_meV": 49, "hole_polaron_mass_m_e": 1.6, "mean_longitudinal_polar_phonon_meV": 32}, "ground_state": {"method": "r²SCAN", "program": "dft", "energy_above_hull_meV_per_atom": 21, "magnetic_order": "none"}, "notes_on_the_results": {"notes": ["ε∞ is 5.79 and ε₀ is 8.79, and 1/ε∞ − 1/ε₀, as a mean over directions, is 0.0589. The longitudinal polar modes that screen most lie between 21 and 47 meV.", "Electrons, at Γ: the conductivity mass is 0.17, and α uses ⟨√m⟩² = 0.17. Summed over the polar modes, α is 0.52, and with a mean phonon of 32 meV the length √(ħ/2mω) is 26.3 Å. The polaron is bound by 16.7 meV, and its mass is 0.19.", "Holes, at a point near k = (0.02, 0.11, 0): the conductivity mass is 0.97, and α uses ⟨√m⟩² = 1.5. Summed over the polar modes, α is 1.53, and with a mean phonon of 32 meV the length √(ħ/2mω) is 9.0 Å. The polaron is bound by 49.4 meV, and its mass is 1.6. With the band's anisotropy, the coupling is taken to add to the polaron's mass as α = 2.42 would in a round band. By direction and band, the masses run from about 0.37 to 5.9 or more, so one mass stands for them only roughly. At Γ the valence bands are within 0.03 eV of this edge, which a parabola with that conductivity mass wouldn't be, so the holes' values are rough."]}, "run_times": {"this_property": ["r²SCAN DFPT Γ-point phonons, permittivity and Born charges with their ground state (11 atoms, 4×4×4 k-mesh, further k-points of its own for the field's response): 62 s on 16 vCPUs (AMD EPYC).", "r²SCAN single point with band energies, 2 runs (11 atoms, 50 k-points): 14 s (bands at 77 k-points) and 28 s (bands at 393 k-points) on 16 vCPUs (AMD EPYC).", "r²SCAN single point with band energies (11 atoms, 50 k-points, bands at 1 k-point): 7 s on 4 vCPUs (AMD EPYC).", "Together these used 28 vCPU-minutes."]}}